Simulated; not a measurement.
{"formula": "CuGaOS", "space_group": "P2_1/c", "property": "point defect", "of": {"defect": "S vacancy"}, "method": {"name": "DD-RSH-CAM supercell at one k-point, with the atoms held where r²SCAN left them after a search in PBEsol, and corrected for its size", "program": "VASP 6.6.1, with our DFT code for the band gap and the permittivities, and pydefect 0.10.1 for the correction", "known_error": "Seven anion vacancies' levels were 0.2 eV from measured ones on average."}, "notes": ["Those differ slightly, which adds to the error of any difference between the runs, and can by itself fail a check.", "Charges from +2 to 0 were calculated, in a supercell of 64 atoms whose images lie 10.5 Å apart. There, at one mean-value k-point, away from Γ, VASP relaxed five defect structures with PBEsol, and then, with r²SCAN, the best at each charge that the defect held. A relaxation stops, often at its first step in the second functional, once it is predicted to gain under 4 meV more in the first or 8 meV in the second, and that gain is counted. One that runs out of steps may have up to 50 meV left. The size correction (after Kumagai and Oba) uses a static permittivity of 8.4 to 11.0 by axis, from our DFT code's perturbation theory with r²SCAN. That functional gives this crystal a direct gap of only 0.44 eV, so the permittivity is a rough one, from a coarse k-mesh that avoids the points of high symmetry.", "The remaining notes are on the crystal's structure and ground state.", "r²SCAN puts Cu's and Ag's filled d levels too high, so such a compound's gap is typically 0.6 to 1.1 eV too narrow, and can close."], "caution": "Some of these results are doubtful; see the notes after them.", "values": {"host_band_gap_eV": 2.11, "stable_charges": [0], "further_charges_may_be_stable": true, "transition_levels": []}, "structure": {"cell": {"a": 8.685, "b": 5.255, "c": 5.884, "beta": 86.36}, "sites": [["Cu", "4e", 0.0231, 0.2452, 0.4938], ["Ga", "4e", 0.3911, 0.0846, 0.6725], ["O", "4e", 0.468, 0.1907, 0.3785], ["S", "4e", 0.1461, 0.5139, 0.2384]], "relaxed_in": "r²SCAN", "starting_structure": "a calculated one from the Open Quantum Materials Database"}, "ground_state": {"method": "r²SCAN", "program": "our DFT code", "energy_above_hull_meV_per_atom": 90, "magnetic_order": "none"}, "notes_on_the_results": {"notes": ["VASP then ran DD-RSH-CAM on one of the defect's structures and on the perfect cell, with the atoms held. Those are the states that were stable in r²SCAN or might become so, and the hybrid hasn't tested any other charge. The valence-band top is the perfect cell's highest level, moved by r²SCAN's step from its k-point to the true top, and the gap of 2.1 eV is DD-RSH-CAM's by our DFT code. DD-RSH-CAM's share of exact exchange falls from 100% at short range to 16% at long range, which is the inverse of the crystal's electronic permittivity, and is half way between at 0.4 Å. In our tests DD-RSH-CAM gives Cu₂O its measured gap, but makes those of CuCl, CuBr and CuI 0.5 to 0.8 eV too wide.", "The defect is neutral at every Fermi level, with no level found in the gap. No positive state was found to be stable in the gap. No negative state was found to be stable in the gap.", "Counting from the valence-band top, the study from r²SCAN's energies, in HSE06's gap of 1.3 eV, has no level in the gap.", "At a charge of 0, its nearest Ga (at first 2.20 Å away) moves about 0.3 Å inwards, and its 4 nearest Cu (at first 2.28 to 2.44 Å away) move by up to 0.1 Å outwards and 0.8 Å inwards.", "No run was made at a negative charge, since the search stops where PBEsol shows no level of the defect's own for more electrons, so such a state isn't ruled out."]}, "run_times": {"this_property": ["Our DFT code, r²SCAN DFPT permittivity and Born charges with their ground state (16 atoms, 150 k-points, further k-points of its own for the field's response): 2.3 min on 16 vCPUs (AMD EPYC).", "Our DFT code, RPA@r²SCAN dielectric matrix at one q-point with its ground state (16 atoms, 2 k-points, 1,118 empty bands, 150 eV screening cutoff): 47 s on 16 vCPUs (Intel Xeon).", "Our DFT code, DD-RSH-CAM single point (16 atoms, 75 k-points): 3.2 min on 16 vCPUs (Intel Xeon).", "Our DFT code, r²SCAN single point (16 atoms, 36 k-points): 6 s on 4 vCPUs (AMD EPYC 9R45).", "Our DFT code, HSE06 single point (16 atoms, 75 k-points): 1.7 min on 16 vCPUs (Intel Xeon).", "Our DFT code, r²SCAN single point with band energies (16 atoms, 80 k-points, bands at 4 k-points): 20 s on 4 vCPUs (Intel Xeon).", "Our DFT code, r²SCAN DFPT permittivity and Born charges with their ground state (16 atoms, 32 k-points): 90 s on 16 vCPUs (AMD EPYC).", "Our DFT code, r²SCAN DFPT Γ-point phonons with their ground state (16 atoms, 32 k-points): 19 min on 16 vCPUs (Intel Xeon).", "pydefect, finite-size charge corrections, 3 runs: 2 to 4 s each on 4 vCPUs (Intel Xeon), summing to 8 s.", "Its runs, timed or not, include those on the perfect crystal, and the semilocal search for the defect's structures."]}}